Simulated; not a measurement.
{"formula": "Hf3TiO8", "space_group": "P-1", "property": "point defect", "of": {"defect": "Al on Hf's site", "site": ["Hf", "2i", 0.2154, 0.2859, 0.4804]}, "method": {"name": "r²SCAN supercell at one k-point, searched from several starting structures in PBEsol, relaxed in VASP, given its energies by single points in our DFT code, corrected for its size, and set against HSE06's band edges, with VASP's changes of energy in a larger supercell of 192 atoms", "program": "VASP 6.6.1 for the supercells' structures, with our DFT code for their energies, our DFT code for the band edges and the permittivity, and pydefect 0.10.1 for the correction", "known_error": "Twenty-four acceptors' levels were 0.26 eV from measured ones on average, and mostly too deep; formation energies were 0.5 eV off for Schottky and Frenkel pairs, nearly all in halides, and a like calculation of neutral oxygen vacancies was 0.8 eV off; those tests had no larger supercell, with which 21 acceptors' error fell from 0.22 to 0.16 eV. All those tests but the oxygen vacancies' had VASP's energies for the supercells, and not our DFT code's. The cells weren't relaxed again in our DFT code, which would usually change the energies only slightly."}, "notes": ["The remaining notes are on the crystal's structure and ground state.", "In a wide-gap oxide of Ti, V, Nb, Ta, Mo or W, the gap in r²SCAN is typically 0 to 15% below the measured edge of absorption, by our tests."], "structure": {"cell": {"a": 5.044, "b": 5.26, "c": 10.203, "alpha": 90.66, "beta": 90.83, "gamma": 99.17}, "sites": [["Hf", "2i", 0.2154, 0.2859, 0.4804], ["Hf", "2i", 0.2183, 0.2916, 0.9786], ["Hf", "2i", 0.2201, 0.794, 0.7704], ["Ti", "2i", 0.2484, 0.7938, 0.2731], ["O", "2i", 0.0391, 0.0346, 0.6243], ["O", "2i", 0.0505, 0.0217, 0.1219], ["O", "2i", 0.0613, 0.533, 0.6248], ["O", "2i", 0.0633, 0.5293, 0.1342], ["O", "2i", 0.4273, 0.6471, 0.407], ["O", "2i", 0.426, 0.6567, 0.9168], ["O", "2i", 0.4337, 0.137, 0.3383], ["O", "2i", 0.4449, 0.16, 0.8323]], "relaxed_in": "r²SCAN", "starting_structure": "an ordered model of a disordered alloy, made by putting other elements into a structure from the Materials Project or the Crystallography Open Database and relaxing it with the learned potential PET-OMat"}, "values": {"host_band_gap_eV": 4.59, "stable_charges": [1, -1], "transition_levels": [{"charges": "+1/-1", "above_valence_band_eV": 1.17, "below_conduction_band_eV": 3.41}], "formation_energy_with_fermi_level_at_valence_band_top_eV": {"+1": 1.09, "-1": 3.44}, "formation_energy_with_fermi_level_in_mid_gap_eV": 1.14, "growth_for_these_energies": {"favours_the_defect": "most", "chemical_potentials_from_elements_at_0_K_eV": {"Al": -6.62, "Hf": -9.21}, "in_equilibrium_with": ["the phases into which the crystal would decompose, in its place", "O₂ gas at 1000 K and 1 bar", "solid HfO₂ from the Materials Project", "solid Al₂O₃ from the Materials Project"]}}, "ground_state": {"method": "r²SCAN", "program": "our DFT code", "energy_above_hull_meV_per_atom": 27, "magnetic_order": "none"}, "notes_on_the_results": {"notes": ["Charges from +1 to −1 were calculated, in a supercell of 96 atoms whose images lie 10.5 Å apart. There, at one mean-value k-point, away from Γ, VASP relaxed 106 defect structures with PBEsol, and then, with r²SCAN, the best at each charge that the defect held. A relaxation stops, often at its first step in the second functional, once it is predicted to gain under 4 meV more in the first or 8 meV in the second, and that gain is counted. One that runs out of steps may have up to 50 meV left. The size correction (after Kumagai and Oba) uses a static permittivity of 18 to 30 by axis. Each of three sites of Hf had its own search through the charges. The numbers here are for the site Hf1, on which the defect costs least in r²SCAN, to within 0.05 eV, at a charge of +1.", "Aligned by the mean electrostatic potential, HSE06's valence-band top lies 0.67 eV below r²SCAN's, and its conduction-band bottom 0.63 eV above r²SCAN's, whose gap is 3.29 eV with the supercell's settings. These values leave out spin–orbit coupling, which hardly changes the ground state's gap. Unless it is said below, a deep level stays put while those edges move, so its depth changes by that edge's shift.", "The formation energies and levels are from single points in our DFT code with r²SCAN, at the same k-point, on the structures that VASP relaxed: the perfect cell's and the defect's at charges of +1, 0 and −1, and also as the trapped hole distorts it. The elements' energies are our DFT code's too, as the chemical potentials are. The structures, the spins, the orbitals that decide which states count, the changes in the larger supercell and the relaxation that follows a capture are VASP's. So are r²SCAN's own gap and band edges above. Any other structure's energy is VASP's, plus the two codes' difference at the nearest of those charges.", "With r²SCAN, VASP also relaxed the states that are stable or nearly so in a larger supercell, of 192 atoms whose images lie 13.4 Å apart, and corrected them likewise. That changed their energies by +0.04 eV at +1, +0.02 eV at 0, +0.02 eV at 0 with the hole trapped and +0.04 eV at −1. The results include those changes, while the structures, the relaxation that follows a capture and any other state's energy are the first cell's. Counting from the valence-band top, the first cell alone gave (+1/−1) at 1.17 eV.", "The level (+1/−1) takes more than one electron at once (negative U), and there the charge 0 lies 0.15 eV higher with its hole self-trapped (and its self-interaction taken out).", "At a charge of −1, it has 6 O at 1.91 to 2.05 Å, where Hf had 7 O at 2.06 to 2.20 Å (of which 1 O is now 2.78 Å away). At a charge of +1, it has 6 O at 1.85 to 1.98 Å, where Hf had 7 O at 2.06 to 2.20 Å (of which 1 O is now 2.70 Å away), and lies 0.4 Å off the site, and one O atom has moved 1.0 Å off its site, and two O have formed a bond of 1.50 Å.", "These energies put the crystal 27 meV per atom above its competing phases of other formulas, which is within the functional's error, so it is taken as level with them, which narrows the chemical potentials' range or fixes them.", "The following capture's numbers are only for information, and aren't settled, since one of its two states is never stable. At a charge of 0 the defect can capture an electron from the conduction-band bottom, which frees 3.57 eV. The atoms then move, by 2.5 amu^½ Å in mass-weighted distance, and give 1.15 eV to phonons, so the emission peaks at 2.41 eV. Of that relaxation, 0.30 eV is the correction for the cell's size, mostly for the ions' polarisation beyond it. The motion and its forces are only those within the cell. By the forces that set off that motion, the phonons' mean energy is 54 meV, and so the Huang–Rhys factor is 21. That makes the band 0.59 eV wide at half its height in the cold, and 0.66 eV at 300 K. The two states' parabolas cross 1.3 eV up, which is the classical barrier to capture without light. Any error in HSE06's gap passes into these energies. This capture is at the level (0/−1), 1.02 eV above the valence-band top and 3.57 eV below the conduction-band bottom. That isn't among the levels above, since the state at a charge of 0 misses being stable by 0.15 eV where it comes nearest. In that state the hole traps itself. 76% of its orbital is on one O, with 6% on another O nearby. The first O's bond to Ti, of 1.97 Å, lengthens by 0.23 Å, its bond to Al, of 1.99 Å, lengthens by 0.04 Å, and its bond to Hf, of 2.13 Å, lengthens by 0.17 Å.", "The levels on the other sites are only for information, and are from r²SCAN's energies in the first supercell, counted from HSE06's valence-band top. On Hf3 it costs 0.05 eV less in mid-gap, and has (+3/+2) at 0.38 eV; (+2/+1) at 1.03 eV; (+1/0) at 1.03 eV; (0/−1) at 1.07 eV. On Hf2 it costs 0.21 eV more in mid-gap, and has (+1/−1) at 1.21 eV, though that isn't settled. On Hf2 the levels aren't settled, since at a charge of −1 a run didn't finish or didn't settle. So a lower state on another site may have been missed.", "With the Fermi level at the valence-band top, the formation energy is 2.42 eV at a charge of 0. By these runs that charge is never stable.", "O₂ is taken as no richer than at 1000 K and 1 bar, and all else is at 0 K. With the Fermi level less than 1.15 eV below the conduction-band bottom its energy is below zero, so it would form until it had pushed the Fermi level back.", "This Al has no valence electron left to give once the defect's charge is −1, so at +1 the further holes are on the host's atoms. Only the nearest neighbours are listed, so longer bonds may be left out. An element's sites are numbered in the order in which the structure lists them. In such a compound of Ti, HSE06's gap may be too wide as well as too narrow, and the levels' depths err with it. The edges' error also passes into the formation energies of charged states, and of those with a shallow or localised carrier."]}, "run_times": {"this_property": ["Our DFT code, r²SCAN single point, 6 runs: from 21 s (24 atoms, 40 k-points) to 4.5 min (96 atoms, 1 k-point, spin-polarised) on 4 vCPUs (Intel Xeon), summing to 11 min.", "Our DFT code, HSE06 single point with band energies (24 atoms, 18 k-points, bands at 7 k-points): 2.8 min on 16 vCPUs (AMD EPYC).", "Our DFT code, r²SCAN single point with band energies, 2 runs (24 atoms, 72 k-points): 32 s (bands at 4 k-points) and 1.8 min (bands at 14 k-points) on 4 vCPUs (Intel Xeon).", "Our DFT code, r²SCAN DFPT Γ-point phonons, permittivity and Born charges with their ground state (24 atoms, 40 k-points, further k-points of its own for the field's response): 3.3 min on 16 vCPUs (Intel Xeon).", "pydefect, finite-size charge corrections, 137 runs: 2 to 8 s each on 4 vCPUs (AMD EPYC), summing to 6.9 min.", "Its runs, timed or not, include those on the perfect crystal, and any on an element, but not those behind its hull of competing phases."]}}